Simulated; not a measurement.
{"material": "NiAl(110) on MgB-ended MgB₂(10−14) (aluminium diboride structure)", "family": "metal films on borides", "design": {"metal": "NiAl(110)", "substrate": "MgB2(10-14):MgB"}, "interface": "NiAl(110) on MgB-ended MgB₂(10−14) (aluminium diboride structure)", "metal_structure": "caesium chloride", "model": "A clean film on a clean face, at 0 K. It is strained to a common cell with at least six of its atoms to a layer, and never to a smaller one or a multiple of that, even where the two lattices match, so it usually meets the face at many different sites. The work of adhesion is the work to part them, or twice the metal's surface energy if that is less. The contact angle follows from it by the Young–Dupré equation.", "method": "r²SCAN+rVV10 with PAW at 450 eV, in the DFT code. The learned potential PET-MAD searched for the face's reconstruction and the film's placing, and DFT relaxed the lowest that it found, with the ceramic's lower half held and the film's outer layers rigid. There is no dipole correction. Each material's crystal and surface energy, and an insulator's band edges, were calculated once beforehand, and aren't among this design's timed runs.", "check_against_measurements": {"summary": "The work of adhesion was compared with published wetting, mostly read at second hand (Samsonov 1973, Passerone 2006 and 2007, and others). Nearly all is of liquid drops, whose works were divided by 0.78, the median ratio of the liquids' measured tensions to the calculated surface energies. On 18 pairs, changes were 1.21 J/m² off, against 1.36 for predicting none. All 18 were calculated to wet fully, though 13 were measured at over 90°, perhaps on oxidised faces. Each value is then twice the metal's surface energy, whatever the substrate. With one disputed pair, Cu on TiB₂, the method is no better than predicting no change. The height is unchecked. Those pairs are all on TiB₂, ZrB₂ and HfB₂, so the other borides are unchecked, as are films of Sb, Bi and compounds.", "properties": {"work of adhesion": {"bar": "missed, with an error in a change of 1.21 J/m² where at most 0.45 was allowed, and 55% of signs right where 80% were needed", "least_change_taken_as_resolved": "1.3 J/m²"}}}, "warnings": ["This face's ending names its highest atoms, or an ionic crystal's highest cation, which needn't make up its whole outer plane.", "The film is perfectly ordered, and none of its elements is let gather at a face. Its contact angle is only formal."], "caution": "Some of these results are doubtful; see the notes after them.", "work_of_adhesion_J_per_m2": 2.34, "work_to_part_J_per_m2": 2.34, "work_to_part_before_sides_relax_J_per_m2": 3.28, "work_to_part_by_PET_MAD_J_per_m2": 1.89, "given_back_as_sides_relax_J_per_m2": {"film": 0.61, "ceramic": 0.33}, "contact_angle_degrees": 80, "metal_surface_energy_J_per_m2": 2.0, "ceramic_surface_energy_mean_of_both_faces_J_per_m2": 2.19, "first_layer_above_highest_ceramic_atom_angstrom": 1.71, "first_layer_to_nearest_ceramic_atom": {"Al–B": {"least_angstrom": 2.15, "mean_angstrom": 3.11, "film_atoms": 9, "film_atoms_near_the_least": 4, "near_means_within_angstrom": 0.35}, "Al–Mg": {"least_angstrom": 2.58, "mean_angstrom": 3.03, "film_atoms": 9, "film_atoms_near_the_least": 5, "near_means_within_angstrom": 0.35}, "Ni–B": {"least_angstrom": 1.98, "mean_angstrom": 3.1, "film_atoms": 9, "film_atoms_near_the_least": 3, "near_means_within_angstrom": 0.35}, "Ni–Mg": {"least_angstrom": 2.33, "mean_angstrom": 2.87, "film_atoms": 9, "film_atoms_near_the_least": 4, "near_means_within_angstrom": 0.35}}, "in_the_top_angstrom_of_a_cell_of_the_bare_face": "2 Mg and 2 B", "area_angstrom2": 103.0, "film_principal_strains": [0.0536, -0.0595], "angle_as_laid_between_film_shortest_in_plane_bond_and_face_shortest_repeat_degrees": 29.3, "k_mesh": [3, 2, 1], "crystals": ["MgB₂ is indexed in P6/mmm, with a = 3.067 Å, c = 3.504 Å, as DFT relaxed it. It started from the Crystallography Open Database's entry 1000026, which PET-MAD relaxed first.", "NiAl is indexed in Pm-3m, with a = 2.857 Å, as DFT relaxed it. It started from the Crystallography Open Database's entry 9008802, which PET-MAD relaxed first."], "structure_relaxed_by_PET_MAD": {"cell_angstrom": [[-4.424, -8.069, 0.0], [8.336, -8.069, 0.0], [0.0, 0.0, 27.407]], "elements": ["B", "B", "B", "B", "B", "B", "Mg", "Mg", "Mg", "B", "B", "B", "B", "B", "B", "Mg", "Mg", "Mg", "B", "B", "B", "B", "B", "B", "Mg", "Mg", "Mg", "B", "B", "B", "B", "B", "B", "Mg", "Mg", "Mg", "B", "B", "B", "B", "B", "B", "Mg", "Mg", "Mg", "B", "B", "B", "B", "B", "B", "Mg", "Mg", "Mg", "B", "B", "B", "B", "B", "B", "Mg", "Mg", "Mg", "B", "B", "B", "B", "B", "B", "Mg", "Mg", "Mg", "B", "B", "B", "B", "B", "B", "Mg", "Mg", "Mg", "B", "B", "B", "B", "B", "B", "Mg", "Mg", "Mg", "Al", "Al", "Al", "Al", "Al", "Al", "Al", "Al", "Al", "Ni", "Ni", "Ni", "Ni", "Ni", "Ni", "Ni", "Ni", "Ni", "Al", "Al", "Al", "Al", "Al", "Al", "Al", "Al", "Al", "Ni", "Ni", "Ni", "Ni", "Ni", "Ni", "Ni", "Ni", "Ni", "Al", "Al", "Al", "Al", "Al", "Al", "Al", "Al", "Al", "Ni", "Ni", "Ni", "Ni", "Ni", "Ni", "Ni", "Ni", "Ni", "Al", "Al", "Al", "Al", "Al", "Al", "Al", "Al", "Al", "Ni", "Ni", "Ni", "Ni", "Ni", "Ni", "Ni", "Ni", "Ni"], "positions_angstrom": [[-1.832, -5.111, 5.5], [-0.358, -2.421, 5.5], [-3.307, -7.8, 5.5], [-1.101, -3.777, 5.5], [0.374, -1.087, 5.5], [-2.576, -6.466, 5.5], [-0.191, -10.391, 6.702], [1.284, -7.702, 6.702], [2.759, -5.012, 6.702], [-3.359, -6.904, 6.947], [-1.884, -4.214, 6.947], [-0.41, -1.524, 6.947], [-3.484, -8.585, 7.169], [-2.01, -5.896, 7.169], [-0.535, -3.206, 7.169], [2.857, -10.313, 7.467], [4.332, -7.623, 7.467], [1.382, -13.003, 7.467], [-2.013, -9.391, 7.817], [-0.538, -6.701, 7.817], [0.936, -4.011, 7.817], [-0.58, -8.429, 8.002], [0.895, -5.739, 8.002], [2.37, -3.049, 8.002], [4.413, -12.915, 8.265], [5.888, -10.225, 8.265], [7.363, -7.536, 8.265], [0.972, -9.279, 8.505], [2.446, -6.59, 8.505], [3.921, -3.9, 8.505], [0.96, -11.022, 8.795], [2.435, -8.332, 8.795], [3.91, -5.642, 8.795], [-2.444, -7.407, 9.152], [-0.97, -4.717, 9.152], [0.505, -2.027, 9.152], [2.469, -11.849, 9.34], [3.944, -9.159, 9.34], [5.418, -6.469, 9.34], [3.943, -10.908, 9.618], [5.418, -8.218, 9.618], [2.469, -13.598, 9.618], [-0.998, -9.949, 9.926], [0.477, -7.265, 9.919], [1.95, -4.564, 9.919], [5.408, -11.706, 10.235], [6.88, -9.028, 10.222], [3.935, -14.402, 10.213], [-4.416, -8.078, 10.518], [-2.946, -5.381, 10.544], [-1.47, -2.695, 10.526], [1.999, -9.835, 10.679], [3.46, -7.165, 10.672], [0.5, -12.513, 10.644], [-2.966, -8.873, 11.128], [-1.495, -6.182, 11.15], [-0.007, -3.497, 11.122], [-1.485, -7.94, 11.395], [-0.014, -5.241, 11.411], [1.462, -2.558, 11.395], [3.482, -12.381, 11.534], [4.958, -9.716, 11.61], [6.423, -7.036, 11.517], [0.024, -8.77, 11.803], [1.494, -6.074, 11.763], [2.977, -3.38, 11.812], [0.06, -10.52, 12.03], [1.541, -7.859, 11.994], [2.98, -5.14, 11.991], [-3.447, -6.865, 12.486], [-1.962, -4.155, 12.531], [-0.493, -1.487, 12.515], [1.576, -11.342, 12.527], [3.049, -8.684, 12.615], [4.504, -5.988, 12.453], [3.002, -10.413, 12.937], [4.489, -7.715, 12.911], [1.521, -13.091, 12.725], [-1.922, -9.485, 13.236], [-0.348, -6.828, 13.192], [1.105, -4.069, 13.252], [4.481, -11.146, 13.729], [5.932, -8.479, 13.734], [2.905, -13.83, 13.435], [4.165, -12.832, 13.979], [5.942, -10.22, 13.884], [7.253, -7.362, 13.912], [1.12, -9.339, 13.778], [2.556, -6.664, 13.682], [4.183, -4.056, 13.719], [-1.198, -11.107, 15.936], [3.368, -5.757, 15.969], [3.171, -8.453, 15.796], [7.4, -8.52, 15.707], [2.994, -11.146, 15.492], [7.45, -11.178, 15.462], [2.981, -13.874, 15.699], [-1.023, -5.778, 15.736], [-1.077, -8.447, 15.781], [1.206, -1.769, 15.648], [1.184, -4.498, 15.756], [1.078, -7.161, 15.756], [5.321, -6.394, 14.361], [0.97, -9.838, 16.058], [5.17, -9.901, 15.692], [0.937, -12.41, 15.962], [5.225, -12.553, 15.643], [5.143, -15.236, 15.459], [1.119, -3.084, 17.784], [1.075, -5.774, 17.824], [1.046, -8.438, 17.894], [5.304, -8.473, 17.762], [0.982, -11.171, 17.95], [5.23, -11.181, 17.788], [5.376, -5.817, 17.828], [5.171, -13.867, 17.719], [5.125, -16.533, 17.727], [-1.131, -9.772, 17.892], [3.223, -4.438, 17.918], [3.183, -7.144, 17.904], [3.051, -15.211, 17.816], [3.196, -9.844, 17.75], [7.385, -9.815, 17.721], [3.064, -12.52, 17.746], [7.292, -12.476, 17.741], [-1.056, -7.101, 17.846], [-1.149, -11.16, 19.887], [3.218, -5.781, 19.887], [3.161, -8.471, 19.887], [7.414, -8.471, 19.887], [3.104, -11.16, 19.887], [7.358, -11.16, 19.887], [3.047, -13.85, 19.887], [-1.035, -5.781, 19.887], [-1.092, -8.471, 19.887], [1.177, -1.746, 19.887], [1.12, -4.436, 19.887], [1.063, -7.126, 19.887], [5.316, -7.126, 19.887], [1.006, -9.815, 19.887], [5.259, -9.815, 19.887], [0.949, -12.505, 19.887], [5.202, -12.505, 19.887], [5.145, -15.195, 19.887], [1.148, -3.091, 21.907], [1.091, -5.781, 21.907], [1.034, -8.471, 21.907], [5.288, -8.471, 21.907], [0.977, -11.16, 21.907], [5.231, -11.16, 21.907], [5.345, -5.781, 21.907], [5.174, -13.85, 21.907], [5.117, -16.54, 21.907], [-1.121, -9.815, 21.907], [3.246, -4.436, 21.907], [3.19, -7.126, 21.907], [3.019, -15.195, 21.907], [3.133, -9.815, 21.907], [7.386, -9.815, 21.907], [3.076, -12.505, 21.907], [7.329, -12.505, 21.907], [-1.064, -7.126, 21.907]]}, "structure_relaxed_by_DFT": {"cell_angstrom": [[-4.424, -8.069, 0.0], [8.336, -8.069, 0.0], [0.0, 0.0, 27.407]], "elements": ["B", "B", "B", "B", "B", "B", "Mg", "Mg", "Mg", "B", "B", "B", "B", "B", "B", "Mg", "Mg", "Mg", "B", "B", "B", "B", "B", "B", "Mg", "Mg", "Mg", "B", "B", "B", "B", "B", "B", "Mg", "Mg", "Mg", "B", "B", "B", "B", "B", "B", "Mg", "Mg", "Mg", "B", "B", "B", "B", "B", "B", "Mg", "Mg", "Mg", "B", "B", "B", "B", "B", "B", "Mg", "Mg", "Mg", "B", "B", "B", "B", "B", "B", "Mg", "Mg", "Mg", "B", "B", "B", "B", "B", "B", "Mg", "Mg", "Mg", "B", "B", "B", "B", "B", "B", "Mg", "Mg", "Mg", "Al", "Al", "Al", "Al", "Al", "Al", "Al", "Al", "Al", "Ni", "Ni", "Ni", "Ni", "Ni", "Ni", "Ni", "Ni", "Ni", "Al", "Al", "Al", "Al", "Al", "Al", "Al", "Al", "Al", "Ni", "Ni", "Ni", "Ni", "Ni", "Ni", "Ni", "Ni", "Ni", "Al", "Al", "Al", "Al", "Al", "Al", "Al", "Al", "Al", "Ni", "Ni", "Ni", "Ni", "Ni", "Ni", "Ni", "Ni", "Ni", "Al", "Al", "Al", "Al", "Al", "Al", "Al", "Al", "Al", "Ni", "Ni", "Ni", "Ni", "Ni", "Ni", "Ni", "Ni", "Ni"], "positions_angstrom": [[-1.832, -5.111, 5.5], [-0.358, -2.421, 5.5], [-3.307, -7.8, 5.5], [-1.101, -3.777, 5.5], [0.374, -1.087, 5.5], [-2.576, -6.466, 5.5], [-0.191, -10.391, 6.702], [1.284, -7.702, 6.702], [2.759, -5.012, 6.702], [-3.359, -6.904, 6.947], [-1.884, -4.214, 6.947], [-0.41, -1.524, 6.947], [-3.484, -8.585, 7.169], [-2.01, -5.896, 7.169], [-0.535, -3.206, 7.169], [2.857, -10.313, 7.467], [4.332, -7.623, 7.467], [1.382, -13.003, 7.467], [-2.013, -9.391, 7.817], [-0.538, -6.701, 7.817], [0.936, -4.011, 7.817], [-0.58, -8.429, 8.002], [0.895, -5.739, 8.002], [2.37, -3.049, 8.002], [4.413, -12.915, 8.265], [5.888, -10.225, 8.265], [7.363, -7.536, 8.265], [0.972, -9.279, 8.505], [2.446, -6.59, 8.505], [3.921, -3.9, 8.505], [0.96, -11.022, 8.795], [2.435, -8.332, 8.795], [3.91, -5.642, 8.795], [-2.444, -7.407, 9.152], [-0.97, -4.717, 9.152], [0.505, -2.027, 9.152], [2.469, -11.849, 9.34], [3.944, -9.159, 9.34], [5.418, -6.469, 9.34], [3.943, -10.908, 9.618], [5.418, -8.218, 9.618], [2.469, -13.598, 9.618], [-0.988, -9.955, 9.942], [0.484, -7.272, 9.934], [1.959, -4.575, 9.932], [5.408, -11.71, 10.23], [6.886, -9.031, 10.218], [3.935, -14.406, 10.217], [-4.405, -8.085, 10.546], [-2.937, -5.387, 10.568], [-1.454, -2.704, 10.543], [2.005, -9.844, 10.694], [3.469, -7.174, 10.683], [0.507, -12.523, 10.657], [-2.958, -8.877, 11.148], [-1.485, -6.187, 11.159], [0.003, -3.504, 11.132], [-1.47, -7.948, 11.403], [0.005, -5.255, 11.406], [1.479, -2.573, 11.4], [3.478, -12.398, 11.554], [4.969, -9.725, 11.612], [6.429, -7.04, 11.531], [0.036, -8.779, 11.83], [1.516, -6.084, 11.796], [2.997, -3.4, 11.831], [0.064, -10.536, 12.051], [1.546, -7.86, 12.024], [2.993, -5.156, 12.018], [-3.422, -6.876, 12.51], [-1.942, -4.166, 12.541], [-0.467, -1.514, 12.54], [1.582, -11.361, 12.551], [3.072, -8.701, 12.631], [4.523, -6.007, 12.502], [3.007, -10.43, 12.977], [4.506, -7.726, 12.922], [1.522, -13.106, 12.743], [-1.871, -9.511, 13.242], [-0.323, -6.83, 13.214], [1.128, -4.086, 13.258], [4.521, -11.162, 13.774], [5.963, -8.502, 13.723], [2.912, -13.838, 13.455], [4.148, -12.835, 13.972], [5.956, -10.23, 13.883], [7.223, -7.362, 13.936], [1.147, -9.351, 13.802], [2.58, -6.683, 13.722], [4.194, -4.07, 13.758], [-1.206, -11.1, 15.953], [3.358, -5.742, 15.996], [3.214, -8.42, 15.813], [7.397, -8.506, 15.742], [2.989, -11.116, 15.522], [7.45, -11.171, 15.475], [2.99, -13.856, 15.711], [-1.038, -5.776, 15.737], [-1.089, -8.437, 15.795], [1.198, -1.756, 15.617], [1.178, -4.496, 15.766], [1.071, -7.158, 15.777], [5.275, -6.438, 14.472], [0.953, -9.823, 16.073], [5.191, -9.902, 15.715], [0.944, -12.39, 15.984], [5.216, -12.527, 15.61], [5.11, -15.24, 15.444], [1.125, -3.066, 17.772], [1.082, -5.758, 17.817], [1.066, -8.428, 17.892], [5.303, -8.47, 17.763], [1.0, -11.157, 17.951], [5.24, -11.177, 17.781], [5.386, -5.811, 17.81], [5.184, -13.858, 17.695], [5.13, -16.525, 17.714], [-1.115, -9.757, 17.898], [3.241, -4.418, 17.934], [3.179, -7.135, 17.923], [3.064, -15.199, 17.835], [3.2, -9.841, 17.743], [7.378, -9.816, 17.732], [3.084, -12.502, 17.75], [7.315, -12.463, 17.727], [-1.035, -7.084, 17.846], [-1.134, -11.15, 19.883], [3.233, -5.77, 19.883], [3.176, -8.46, 19.883], [7.43, -8.46, 19.883], [3.119, -11.15, 19.883], [7.373, -11.15, 19.883], [3.062, -13.839, 19.883], [-1.02, -5.77, 19.883], [-1.077, -8.46, 19.883], [1.192, -1.736, 19.883], [1.135, -4.425, 19.883], [1.078, -7.115, 19.883], [5.331, -7.115, 19.883], [1.021, -9.805, 19.883], [5.274, -9.805, 19.883], [0.964, -12.494, 19.883], [5.218, -12.494, 19.883], [5.16, -15.184, 19.883], [1.163, -3.081, 21.903], [1.106, -5.77, 21.903], [1.05, -8.46, 21.903], [5.303, -8.46, 21.903], [0.992, -11.15, 21.903], [5.246, -11.15, 21.903], [5.36, -5.77, 21.903], [5.189, -13.839, 21.903], [5.132, -16.529, 21.903], [-1.106, -9.805, 21.903], [3.262, -4.425, 21.903], [3.205, -7.115, 21.903], [3.034, -15.184, 21.903], [3.148, -9.805, 21.903], [7.401, -9.805, 21.903], [3.091, -12.494, 21.903], [7.344, -12.494, 21.903], [-1.049, -7.115, 21.903]]}, "notes_on_the_results": {"warnings": ["The first layer has been pulled out of shape. For 1 of its 9 Ni, the nearest atom of the film's other layers is 3.40 Å away, against 2.43 Å as it was laid. Parting the film just behind that layer wasn't calculated.", "In every placing that PET-MAD tried, some atom left its layer, so this interface is not abrupt."]}, "run_times": ["search of a film's placings with PET-MAD (162 atoms): 208 s on 16 vCPUs (AMD EPYC).", "r²SCAN+rVV10 relaxation of a slab, 5 runs (72 to 162 atoms): 50 to 519 s each on 16 vCPUs (AMD EPYC)."]}